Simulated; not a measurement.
{"formula": "LaP3O9", "space_group": "C222_1", "property": "refractive index and optical absorption", "method": {"name": "r²SCAN by independent particles, moved to HSE06's gap, without excitons, local fields, phonons or spin–orbit coupling", "program": "dft", "known_error": "In our tests on 54 crystals with direct gaps over 1.2 eV, it missed the refractive index measured below the gap by 3% on average, while Abbe numbers were about a quarter too high, and absorption near the edge was often only half the measured."}, "notes": ["r²SCAN misplaces the f levels of La, so the transitions from or to them are unreliable.", "The onsets share the error of HSE06's gap. In our tests on 19 crystals other than halides to which it gave over 6 eV, HSE06 missed the measured gap, mostly an edge of absorption, by 0.65 eV on average, and was usually too narrow.", "The remaining notes are on the crystal's structure and ground state.", "The gap in r²SCAN is typically 20 to 30% too narrow, by our tests."], "caution": "The crystal's structure or ground state is in some doubt; see the notes after the results.", "values": {"refractive_index_at_long_wavelengths": 1.59, "electronic_permittivity": 2.52, "refractive_index_at_589_nm": 1.6, "refractive_index_at_589_nm_by_polarisation": {"along a": 1.61, "along b": 1.6, "along c": 1.58}, "birefringence_at_long_wavelengths": 0.027, "birefringence_at_589_nm": 0.029, "abbe_number": 83, "onset_of_direct_absorption_at_1_per_μm_eV": 7.7, "onset_above_band_gap_eV": 0.19, "onset_of_direct_absorption_at_10_per_μm_eV": 8.22, "direct_absorption_at_589_nm_per_μm": 0, "efficiency_of_an_ideal_solar_cell_0.5_μm_thick_by_direct_absorption_percent": 0.0}, "measured": ["Measured on La(PO3)3 (amorphous): refractive index 1.6 (at 546.1 nm).", "Measured on La(PO3)3 (amorphous): refractive index 1.6 (at 546.06 nm, melt-quenched glass)."], "structure": {"cell": {"a": 8.678, "b": 11.316, "c": 7.424}, "sites": [["La", "4a", 0.1266, 0, 0], ["P", "4a", 0.7474, 0, 0], ["P", "8c", 0.0076, 0.3262, 0.4511], ["O", "4b", 0, 0.3768, 0.25], ["O", "8c", 0.023, 0.1976, 0.0436], ["O", "8c", 0.1383, 0.3917, 0.9598], ["O", "8c", 0.1501, 0.3726, 0.5356], ["O", "8c", 0.1565, 0.0194, 0.6658]], "relaxed_in": "r²SCAN", "starting_structure": "a measured one from the Crystallography Open Database"}, "ground_state": {"method": "r²SCAN", "program": "dft", "energy_above_hull_meV_per_atom": 0, "magnetic_order": "none"}, "notes_on_the_results": {"notes": ["Every transition is moved up by 1.96 eV, which makes the least direct gap 7.51 eV, as in HSE06. That is also its band gap.", "The transition across r²SCAN's least direct gap, at Γ, is weak: its Kane energy 2|p|²/m is 0.02 eV, as a mean over polarisations (0.00 along a, 0.05 along b and 0.02 along c). That is summed over the 2 transitions within about 0.03 eV of the lowest. The first transition at that point whose mean Kane energy is 1 eV or more lies 2.24 eV higher.", "Some polarisation reaches 1 per μm at 7.68 eV, and at 8.06 eV all of them do, a spread of 0.38 eV. By axis, it is first reached at 7.68 eV along a, 7.69 eV along b and 8.06 eV along c.", "Up to 15 eV, the mean ε₂, smoothed, has peaks of 0.55 at 8.4 eV, 2.4 at 10.4 eV and 3.1 at 11.9 eV.", "The remaining notes are on the crystal's structure and ground state.", "Learned potentials relaxed some other structures of this formula and put them higher, and DFT didn't calculate them, so one may still be lower."]}, "run_times": {"this_property": ["HSE06 single point with band energies (26 atoms, 3×3×3 k-mesh, bands at 1 k-point): 73 s on 16 vCPUs (Intel Xeon).", "r²SCAN single point with independent-particle optics, 2 runs (26 atoms, 48 k-points): 30 s (1 k-point for the optics, 78 empty bands) and 5.9 min (108 empty bands) on 4 vCPUs (AMD EPYC).", "Together these used 45 vCPU-minutes."]}}